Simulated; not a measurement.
{"series": "Ions by the loss of I from SiBrₙI2, in the gas", "what_changes": "the number of Br ligands, n", "about": "These values are gathered from the members' own records, and the series may have further members that aren't given here. A pair of members is compared in the methods that have both. The methods disagree on it if two put it in opposite orders, each by more than any stated margin, and it's otherwise too close to tell if one is within that margin. Signs are counted likewise. A percentage is null where the mean size is within the margin. Agreement between methods doesn't show that they're right.", "quantities": [{"quantity": "the threshold at 0 K of dissociative attachment, with the electron on what is lost, in eV", "methods_and_checks": ["A threshold is the least energy that an electron has to bring for the parts at rest, with no barrier or resonance calculated, and a negative one means that the step gives out energy. Single points in PySCF, in a triple-zeta basis with diffuse functions (quadruple zeta for CCSD(T)), on ωB97X-D3(BJ) structures, with a shared spin–orbit shift and, unless the value is vertical, zero-point energy. A member may never have been made. Each ion has the lowest form that any start reached. Other isomers weren't searched for, and may lie lower. Thresholds of attachment aren't checked against measurements."], "members": [{"member": "e⁻ + SiI2 → SiI + I⁻", "ωB97M-V": -0.11, "PBE0-D3(BJ)": -0.09, "r²SCAN-D4": -0.16, "B2GP-PLYP-D3(BJ)": -0.08, "CCSD(T)": -0.19}, {"member": "e⁻ + SiBrI2 → SiBrI + I⁻", "ωB97M-V": -1.61, "PBE0-D3(BJ)": -1.25, "r²SCAN-D4": -1.24, "B2GP-PLYP-D3(BJ)": -1.34, "CCSD(T)": -1.53}, {"member": "e⁻ + SiBr2I2 → SiBr2I + I⁻", "ωB97M-V": -0.04, "PBE0-D3(BJ)": -0.1, "r²SCAN-D4": -0.24, "B2GP-PLYP-D3(BJ)": -0.02, "CCSD(T)": -0.08}], "agreement": {"margin": 0.05, "all methods": {"on_each_member's_sign": {"agree": 2, "disagree": 0, "too_close_to_tell": 1}, "on_each_pair's_order": {"agree": 2, "disagree": 1}}, "PBE0-D3(BJ) against ωB97M-V": {"on_each_member's_sign": {"agree": 2, "disagree": 0, "too_close_to_tell": 1}, "on_each_pair's_order": {"agree": 2, "disagree": 0, "too_close_to_tell": 1}, "mean_difference": 0.107, "mean_absolute_difference_as_percent_of_the_mean_size": 25.0, "mean_absolute_difference_in_changes_between_members_as_percent_of_their_mean_size": 26.8}, "r²SCAN-D4 against ωB97M-V": {"on_each_member's_sign": {"agree": 2, "disagree": 0, "too_close_to_tell": 1}, "on_each_pair's_order": {"agree": 2, "disagree": 1}, "mean_difference": 0.04, "mean_absolute_difference_as_percent_of_the_mean_size": 35.2, "mean_absolute_difference_in_changes_between_members_as_percent_of_their_mean_size": 36.3}, "B2GP-PLYP-D3(BJ) against ωB97M-V": {"on_each_member's_sign": {"agree": 2, "disagree": 0, "too_close_to_tell": 1}, "on_each_pair's_order": {"agree": 3, "disagree": 0}, "mean_difference": 0.107, "mean_absolute_difference_as_percent_of_the_mean_size": 18.2, "mean_absolute_difference_in_changes_between_members_as_percent_of_their_mean_size": 15.9}, "CCSD(T) against ωB97M-V": {"on_each_member's_sign": {"agree": 2, "disagree": 0, "too_close_to_tell": 1}, "on_each_pair's_order": {"agree": 3, "disagree": 0}, "mean_difference": -0.0133, "mean_absolute_difference_as_percent_of_the_mean_size": 11.4, "mean_absolute_difference_in_changes_between_members_as_percent_of_their_mean_size": 10.2}}}, {"quantity": "the threshold at 0 K of dissociative ionisation, in eV", "methods_and_checks": ["A threshold is the least energy that an electron has to bring for the parts at rest, with no barrier or resonance calculated, and a negative one means that the step gives out energy. Single points in PySCF, in a triple-zeta basis with diffuse functions (quadruple zeta for CCSD(T)), on ωB97X-D3(BJ) structures, with a shared spin–orbit shift and, unless the value is vertical, zero-point energy. A member may never have been made. Each ion has the lowest form that any start reached. Other isomers weren't searched for, and may lie lower. The check that follows covers only the members that are marked as within it. On 16 measured thresholds of dissociative ionisation (of halomethanes, three hydrides and three carbonyls), ωB97M-V is off by a mean of 0.25 eV (2.1%), which passes the limit of 3% that was set beforehand, as do its trends."], "members": [{"member": "e⁻ + SiI2 → SiI⁺ + I + 2 e⁻", "ωB97M-V": 9.9, "PBE0-D3(BJ)": 10.21, "r²SCAN-D4": 10.2, "B2GP-PLYP-D3(BJ)": 9.99, "CCSD(T)": 9.93}, {"member": "e⁻ + SiBrI2 → SiBrI⁺ + I + 2 e⁻", "ωB97M-V": 10.31, "PBE0-D3(BJ)": 10.54, "r²SCAN-D4": 10.48, "B2GP-PLYP-D3(BJ)": 10.41, "CCSD(T)": 10.35}, {"member": "e⁻ + SiBr2I2 → SiBr2I⁺ + I + 2 e⁻", "ωB97M-V": 10.3, "PBE0-D3(BJ)": 10.41, "r²SCAN-D4": 10.32, "B2GP-PLYP-D3(BJ)": 10.31, "CCSD(T)": 10.29}], "agreement": {"margin": 0.05, "all methods": {"on_each_member's_sign": {"agree": 3, "disagree": 0}, "on_each_pair's_order": {"agree": 2, "disagree": 0, "too_close_to_tell": 1}}, "PBE0-D3(BJ) against ωB97M-V": {"on_each_member's_sign": {"agree": 3, "disagree": 0}, "on_each_pair's_order": {"agree": 2, "disagree": 0, "too_close_to_tell": 1}, "mean_difference": 0.217, "mean_absolute_difference_as_percent_of_the_mean_size": 2.1, "mean_absolute_difference_in_changes_between_members_as_percent_of_their_mean_size": 48.8}, "r²SCAN-D4 against ωB97M-V": {"on_each_member's_sign": {"agree": 3, "disagree": 0}, "on_each_pair's_order": {"agree": 2, "disagree": 0, "too_close_to_tell": 1}, "mean_difference": 0.163, "mean_absolute_difference_as_percent_of_the_mean_size": 1.6, "mean_absolute_difference_in_changes_between_members_as_percent_of_their_mean_size": 68.3}, "B2GP-PLYP-D3(BJ) against ωB97M-V": {"on_each_member's_sign": {"agree": 3, "disagree": 0}, "on_each_pair's_order": {"agree": 2, "disagree": 0, "too_close_to_tell": 1}, "mean_difference": 0.0667, "mean_absolute_difference_as_percent_of_the_mean_size": 0.7, "mean_absolute_difference_in_changes_between_members_as_percent_of_their_mean_size": 22.0}, "CCSD(T) against ωB97M-V": {"on_each_member's_sign": {"agree": 3, "disagree": 0}, "on_each_pair's_order": {"agree": 2, "disagree": 0, "too_close_to_tell": 1}, "mean_difference": 0.02, "mean_absolute_difference_as_percent_of_the_mean_size": 0.3, "mean_absolute_difference_in_changes_between_members_as_percent_of_their_mean_size": 12.2}}}, {"quantity": "the threshold at 0 K of dissociative attachment, with the electron on what remains, in eV", "methods_and_checks": ["A threshold is the least energy that an electron has to bring for the parts at rest, with no barrier or resonance calculated, and a negative one means that the step gives out energy. Single points in PySCF, in a triple-zeta basis with diffuse functions (quadruple zeta for CCSD(T)), on ωB97X-D3(BJ) structures, with a shared spin–orbit shift and, unless the value is vertical, zero-point energy. A member may never have been made. Each ion has the lowest form that any start reached. Other isomers weren't searched for, and may lie lower. Thresholds of attachment aren't checked against measurements."], "members": [{"member": "e⁻ + SiI2 → SiI⁻ + I", "ωB97M-V": 1.4, "PBE0-D3(BJ)": 1.31, "r²SCAN-D4": 1.22, "B2GP-PLYP-D3(BJ)": 1.4, "CCSD(T)": 1.23}, {"member": "e⁻ + SiBrI2 → SiBrI⁻ + I", "ωB97M-V": -0.22, "PBE0-D3(BJ)": 0.01, "r²SCAN-D4": 0.01, "B2GP-PLYP-D3(BJ)": -0.02, "CCSD(T)": -0.22}, {"member": "e⁻ + SiBr2I2 → SiBr2I⁻ + I", "ωB97M-V": -0.38, "PBE0-D3(BJ)": -0.17, "r²SCAN-D4": -0.19, "B2GP-PLYP-D3(BJ)": -0.2, "CCSD(T)": -0.32}], "agreement": {"margin": 0.05, "all methods": {"on_each_member's_sign": {"agree": 2, "disagree": 0, "too_close_to_tell": 1}, "on_each_pair's_order": {"agree": 3, "disagree": 0}}, "PBE0-D3(BJ) against ωB97M-V": {"on_each_member's_sign": {"agree": 2, "disagree": 0, "too_close_to_tell": 1}, "on_each_pair's_order": {"agree": 3, "disagree": 0}, "mean_difference": 0.117, "mean_absolute_difference_as_percent_of_the_mean_size": 26.5, "mean_absolute_difference_in_changes_between_members_as_percent_of_their_mean_size": 18.0}, "r²SCAN-D4 against ωB97M-V": {"on_each_member's_sign": {"agree": 2, "disagree": 0, "too_close_to_tell": 1}, "on_each_pair's_order": {"agree": 3, "disagree": 0}, "mean_difference": 0.08, "mean_absolute_difference_as_percent_of_the_mean_size": 30.0, "mean_absolute_difference_in_changes_between_members_as_percent_of_their_mean_size": 23.0}, "B2GP-PLYP-D3(BJ) against ωB97M-V": {"on_each_member's_sign": {"agree": 2, "disagree": 0, "too_close_to_tell": 1}, "on_each_pair's_order": {"agree": 3, "disagree": 0}, "mean_difference": 0.127, "mean_absolute_difference_as_percent_of_the_mean_size": 19.0, "mean_absolute_difference_in_changes_between_members_as_percent_of_their_mean_size": 11.2}, "CCSD(T) against ωB97M-V": {"on_each_member's_sign": {"agree": 3, "disagree": 0}, "on_each_pair's_order": {"agree": 3, "disagree": 0}, "mean_difference": -0.0367, "mean_absolute_difference_as_percent_of_the_mean_size": 11.5, "mean_absolute_difference_in_changes_between_members_as_percent_of_their_mean_size": 12.9}}}]}